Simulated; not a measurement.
{"formula": "AlTi4N3", "space_group": "P6_3/mmc", "property": "relaxed structure and ground state", "method": {"name": "RPBE", "program": "dft", "in_general": "The crystal is relaxed with density functional theory in a plane-wave PAW code, using RPBE, a GGA functional, with spin. DFT starts from a learned potential's guess (PET-MAD or PET-OMat) where that lies near the starting structure, and from the starting structure too where the guess goes far. A few collinear magnetic orders are tried wherever a moment survives, and the relaxation keeps the starting symmetry unless such an order lowers it. All this is at 0 K, for perfectly ordered crystals, without zero-point energy, spin–orbit coupling, a Hubbard U or long-range dispersion forces."}, "structure": {"cell": {"a": 3.012, "c": 23.63}, "sites": [["Al", "2c", "1/3", "2/3", 0.25], ["Ti", "4e", 0, 0, 0.1541], ["Ti", "4f", "1/3", "2/3", 0.0539], ["N", "2a", 0, 0, 0], ["N", "4f", "1/3", "2/3", 0.6054]], "relaxed_in": "RPBE", "starting_structure": "a measured one from the Crystallography Open Database", "before_relaxation": {"space_group": "P6_3/mmc", "cell": {"a": 2.991, "c": 23.396}, "sites": [["Al", "2c", "1/3", "2/3", 0.25], ["Ti", "4e", 0, 0, 0.1547], ["Ti", "4f", "1/3", "2/3", 0.0542], ["N", "2a", 0, 0, 0], ["N", "4f", "1/3", "2/3", 0.605]]}}, "values": {"volume_Å3_per_atom": 11.6, "density_g_per_cm3": 4.66, "formation_energy_eV_per_atom": -1.319, "band_gap_eV": 0.0, "magnetic_order": "none"}, "measured": ["Measured at an unlisted temperature: a = 2.991 Å and c = 23.396 Å (Rawn et al., Materials Research Bulletin 35, 1785, 2000; COD 1526338). The relaxed volume is 2.4% larger. In the measured cell, the relaxed fractional coordinates put every atom within 0.02 Å of its measured place."], "notes_on_the_results": {"notes": ["Relaxed AlTi₄N₃: space group P6_3/mmc, 16 atoms in the primitive cell, 11.60 Å³ per atom, 4.66 g/cm³", "Neighbours: Al has 6 Ti at 2.86 Å and 6 Al at 3.01 Å [anticuboctahedron]. Ti1 has 3 N at 2.09 Å, 3 Al at 2.86 Å and 9 Ti (3 at 2.94 and 6 at 3.01 Å). Ti2 has 6 N (3 at 2.12 and 3 at 2.15 Å) and 12 Ti (3 at 2.94, 6 at 3.01 and 3 at 3.08 Å) [TiN₆ octahedron]. N1 has 6 Ti at 2.15 Å. N2 has 6 Ti (3 at 2.09 and 3 at 2.12 Å).", "Formation energy: −1.319 eV per atom, from fcc Al (space group Fm-3m), hcp Ti (space group P6_3/mmc) and N₂ molecules.", "Magnetism: no moments. No lower state came from starting with parallel spins.", "Band gap (RPBE): none, as the valence and conduction bands overlap, by at least 0.33 eV. The density of states at the Fermi level, averaged over about 0.1 eV, is 0.17 per eV per atom."]}, "run_times": {"this_calculation": ["RPBE single point, 5 runs (16 atoms): from 4 s (288 k-points, light settings) to 19 s (288 k-points, spin-polarised, light settings) on 4 vCPUs, summing to 63 s.", "RPBE relaxation (16 atoms, 294 k-points, 6 steps): 40 s on 4 vCPUs (AMD EPYC).", "RPBE single point with band energies, 2 runs (16 atoms, 338 k-points): 8 s (bands at 122 k-points) and 12 s (bands at 363 k-points) on 16 vCPUs (AMD EPYC).", "RPBE single point with band energies, 2 runs (16 atoms, 338 k-points): 8 s (bands at 24 k-points) and 8 s (bands at 28 k-points) on 4 vCPUs (AMD EPYC).", "Together these used 13 vCPU-minutes."]}}